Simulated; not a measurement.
{"formula": "CdP2", "space_group": "I4_122", "property": "band gap", "method": {"name": "HSE06, without phonons or spin–orbit coupling, but for the values that name the coupling", "program": "dft", "known_error": "In our tests on 150 semiconductors to which it gave 1 to 4 eV, HSE06 missed the measured gap by 0.3 eV on average, and was up to about 1 eV too narrow in ionic ones."}, "notes": ["HSE06's band edges were sought on its k-mesh, at points where the ground state's bands lie at or near their edges, and where its own levels pointed to a narrower gap. So a place that symmetry doesn't fix is usually taken from those bands, and is only rough.", "Coordinates of k are in the reciprocal axes of the conventional cell."], "structure": {"cell": {"a": 7.75, "c": 4.481}, "sites": [["Cd", "4a", 0, 0, 0], ["P", "8f", 0.4234, 0.25, 0.125]], "relaxed_in": "r²SCAN", "starting_structure": "a calculated one from the Alexandria database"}, "values": {"band_gap_eV": 1.37, "gap_type": "indirect", "valence_top_at": "near k = (0, 0, 0.28)", "conduction_bottom_at": "Γ", "least_direct_gap_eV": 2.16, "least_direct_gap_at": "zone-boundary point k = (1, 0, 0)", "band_gap_with_spin_orbit_eV": 1.36}, "measured": ["Measured on CdP2 (phase not stated): band gap 1.93 eV (approximate).", "Measured on CdP2 (P43212): band gap 2.02 eV (single crystal, 293 K).", "Measured on CdP2 (phase not stated): band gap 2.02 eV."], "ground_state": {"method": "r²SCAN", "program": "dft", "energy_above_hull_meV_per_atom": 20, "band_gap_eV": 0.99, "magnetic_order": "none"}, "notes_on_the_results": {"notes": ["The gap with spin–orbit coupling is HSE06's, less the 0.01 eV that the coupling takes from the gap in r²SCAN on this structure.", "The remaining notes are on the crystal's structure and ground state.", "The crystal lies 20 meV per atom above another structure of this formula, one from the Materials Project in space group P4_12_12."]}, "run_times": {"this_property": ["HSE06 single point with band energies (6 atoms, 6×6×6 k-mesh, bands at 1 k-point): 29 s on 16 vCPUs (AMD EPYC).", "r²SCAN+SOC single point with band energies (6 atoms, 81 k-points, with a search for the band edges over many further k-points): 10 s on 16 vCPUs (AMD EPYC).", "Together these used 10 vCPU-minutes.", "Of these, the runs added for a study of the band edges with spin–orbit coupling (methods run: r²SCAN+SOC) used 2.7 vCPU-minutes.", "A calculation may also rest on runs that weren't added for it."]}}